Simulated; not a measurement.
{"formula": "Cs3Y2PuSe6", "space_group": "C2/m", "property": "relaxed structure and formation energy", "method": {"name": "r²SCAN+rVV10", "program": "dft", "known_error": "On compounds of Pa to Cm in our tests, with or without rVV10, it missed over 50 measured formation enthalpies by 0.07 to 0.08 eV per atom and 147 volumes by 2.2% on average."}, "notes": ["A learned potential took the relaxation's first steps, and DFT finished it. No distortion of lower symmetry was looked for, except any that an order of spins or orbitals brings, so the crystal may be unstable against one.", "The values with spin–orbit coupling rest on a further run, with no atom moved and the spins started along c. All the others leave it out. With Pa to Cm we haven't tested the coupling's effect on the formation energy against measurement, and it can differ much between functionals and between programs.", "The hull is built from a list of measured and predicted phases of these elements, in the same method. Most of those were relaxed by a learned potential and then loosely by DFT, which in a few left the potential's cell as it was.", "In our tests the cohesive energies of 22 transition metals missed by 0.4 eV per atom on average, and a compound carries its elements' errors in proportion.", "In our tests the cohesive energies of Th to Cm missed by up to 1 eV per atom.", "The density takes Pu's mass number as 244.", "A label such as Cs1 counts that element's sites, in the structure's order.", "The formation energy is relative to bcc Cs, hcp Y (ferromagnetic in r²SCAN+rVV10, unlike the real metal; the moments lower that metal by about 40 meV per Y atom), distorted δ-Pu (not its usual form, antiferromagnetic in r²SCAN+rVV10, unlike the real metal) and trigonal Se.", "Our list of phases has no other structure of this formula, so none was compared.", "A partly filled 5f shell has several states in r²SCAN, and a calculation can end in one that is up to 0.1 eV per atom above the lowest, with another gap and another ranking of the magnetic orders.", "The moments on plutonium are the spins alone, without the orbital moment, which opposes the spin and is usually as large or larger. The real moments on plutonium, and their order, may be quite different, or they may vanish. With five 5f electrons plutonium's real moment is about 1 μB at most, and with six it is zero, so a larger spin here doesn't mean a larger real moment.", "Plutonium has no stable isotope, so this crystal is radioactive.", "With spin–orbit coupling a gap in r²SCAN+rVV10 is usually too narrow, so it needn't be nearer the real one than the gap without.", "r²SCAN+rVV10 can choose the wrong magnetic order, or give one to a crystal that really has none."], "caution": "Some of these results are doubtful; see the notes after them.", "structure": {"cell": {"a": 7.355, "b": 12.8, "c": 8.66, "beta": 106.53}, "sites": [["Cs", "2a", 0, 0, 0], ["Cs", "4g", 0, 0.3341, 0], ["Y", "4h", 0, 0.1667, 0.5], ["Pu", "2d", 0, 0.5, 0.5], ["Se", "4i", 0.2239, 0, 0.6872], ["Se", "8j", 0.2313, 0.3304, 0.6874]], "relaxed_in": "r²SCAN+rVV10", "before_relaxation": {"source": "a calculated one from the Alexandria database", "space_group": "C2/m", "cell": {"a": 7.463, "b": 12.927, "c": 8.716, "beta": 106.58}, "sites": [["Cs", "2a", 0, 0, 0], ["Cs", "4g", 0, 0.3331, 0], ["Y", "4h", 0, 0.1666, 0.5], ["Pu", "2d", 0, 0.5, 0.5], ["Se", "4i", 0.2248, 0, 0.6854], ["Se", "8j", 0.2302, 0.3315, 0.6852]]}}, "values": {"formation_energy_eV_per_atom": -1.972, "energy_above_hull_meV_per_atom": 2, "cohesive_energy_eV_per_atom": 4.55, "band_gap_eV": 0.99, "gap_is_direct": true, "least_direct_gap_eV": 0.99, "density_g_per_cm3": 5.5, "volume_Å3_per_atom": 32.56, "magnetic_order": "ferromagnetic", "kind_of_order_is_decided_in_this_method": false, "net_moment_μB_per_formula_unit": 5.0, "formation_energy_with_spin_orbit_eV_per_atom": -1.965, "band_gap_with_spin_orbit_eV": 0.84, "dimensions_of_bonding": 3, "is_polar": false, "nearest_neighbours_Å": {"Y–Se": 2.89, "Pu–Se": 2.94, "Cs–Se": 3.55}, "neighbours": {"Cs1": "6 Se (2 at 3.55 and 4 at 3.59 Å)", "Cs2": "6 Se (2 at 3.55 and 4 at 3.58 Å)", "Y": "6 Se at 2.89 Å [YSe₆ octahedron, angles 85 to 94°]", "Pu": "6 Se at 2.94 Å [PuSe₆ octahedron, angles 85 to 95°]", "Se1": "2 Y at 2.89 Å, 1 Pu at 2.94 Å and 3 Cs (1 at 3.55 and 2 at 3.58 Å)", "Se2": "2 Y at 2.89 Å, 1 Pu at 2.94 Å and 3 Cs (1 at 3.55, 1 at 3.58 and 1 at 3.59 Å)"}, "lowest_mixture_of_other_formulas": [{"formula": "CsYSe2", "space_group": "R-3m", "share_of_atoms": 0.667, "formation_energy_eV_per_atom": -2.045, "structure_is_by_analogy": true}, {"formula": "CsPuSe2", "space_group": "P6_3/mmc", "share_of_atoms": 0.333, "formation_energy_eV_per_atom": -1.832, "structure_is_from": "Alexandria"}], "energy_above_that_mixture_meV_per_atom": 2}, "notes_on_the_results": {"notes": ["Another state ties with parallel spins, which are shown by convention.", "The lowest orders that were compared lie within 1 meV per magnetic atom of each other, so in this method the crystal would order only below about 10 K, if at all, unless other pairs of spins couple more strongly.", "Through its 6 Se, Y shares edges with 3 Y and 3 Pu. Through its 6 Se, Pu shares edges with 6 Y. That count leaves out Cs.", "The magnetic order is undecided, since the lowest states are too close to rank with confidence.", "The band gap is direct, at the zone-boundary point k = (0, 1, 0.5). Both edges of the gap belong to the majority spin. The valence bands are as high at Γ, to within 0.01 eV. r²SCAN puts the filled 5f levels of plutonium too high and the empty ones too low, so the real gap may be much wider than r²SCAN's. Here k is in the reciprocal axes of the conventional cell."]}, "run_times": {"relaxation_and_ground_state": ["The learned potential PET-OMat, first guess at the structure, which DFT may not use (12 atoms): 7 s on 4 vCPUs (AMD EPYC).", "r²SCAN+rVV10 single point (12 atoms, 3×3×3 k-mesh, spin-polarised): 4.1 min on 4 vCPUs (Intel Xeon).", "r²SCAN+rVV10 single point, 13 runs (spin-polarised): from 16 s (12 atoms, 4×4×4 k-mesh, light settings) to 2.7 min (24 atoms, 48 k-points) on 16 vCPUs, summing to 14 min.", "r²SCAN+rVV10 relaxation, 2 runs (spin-polarised): 2.0 min (24 atoms, 24 k-points, 2 steps) and 2.4 min (12 atoms, 48 k-points, 5 steps) on 16 vCPUs.", "r²SCAN+rVV10 single point with band energies, 3 runs (12 atoms, spin-polarised): from 30 s (18 k-points, bands at 16 k-points) to 92 s (96 k-points, bands at 77 k-points) on 16 vCPUs, summing to 2.7 min.", "r²SCAN+rVV10+SOC single point with band energies, 2 runs (12 atoms, 18 k-points): 2.5 min (bands at 16 k-points) and 9.9 min (with a search for the band edges over many further k-points) on 16 vCPUs (AMD EPYC).", "Together these used 9.3 vCPU-hours."]}}